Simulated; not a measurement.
{"material": "amorphous InTaO₄ on Si", "family": "amorphous insulators on silicon, germanium and other cubic channels", "design": {"channel": "Si", "host": "In", "guest": "Ta", "share": 0.5, "nitrogen": 0}, "what": "band alignment of amorphous InTaO₄ and Si(001), as the mean of 10 stacks", "method": "A stack is periodic, with two abrupt interfaces on Si(001), and has no native oxide, interlayer, hydrogen or fixed charge. The insulator has just enough extra anions to take the electrons of the faces' cut bonds. The insulator was melted and quenched between the faces by the learned potential PET-MAD, with every mass set to 25 u, under restraints that keep the channel whole, its back bonds free of anions, the anions apart and the film unpolarised. Then r²SCAN relaxed it for up to about eight steps at one k-point, with the channel's inner planes held, and lined up the two sides by the potentials at their atoms. The insulator's edges are medians over 6 cells of the glass alone, which PET-MAD quenched and r²SCAN relaxed. They are from PBE0 with 1/ε∞ of exact exchange, in one snapshot of PET-MAD's zero-point and 300 K vibrations. The channel's edges are HSE06's at r²SCAN's lattice, with the valence edge raised as spin–orbit coupling raises r²SCAN's. The code is our DFT code, but for the channel's lattice and spin–orbit shift and the glass's ε∞, which are VASP's. The optical permittivity is from r²SCAN in VASP.", "check_against_measurements": {"summary": "This method failed its check, against internal photoemission from one group on 12 channels and photoemission from seven groups on silicon. Between channels, a change in the insulator's conduction edge over the channel's valence edge was 0.68 eV off (root mean square), where 0.5 was allowed and predicting no change gives 0.70. A change of insulator was 0.69 eV off for electrons, against 0.64, and 0.87 for holes, against 0.92. Without silica, both were about twice as far off as predicting no change. Against internal photoemission, the conduction edges of insulators other than silica lay 0.5 eV too low on silicon, on average, and 0.5 eV too high on germanium. Barriers for holes were 0.7 eV too high on average, and Al₂O₃'s and HfO₂'s on silicon 0.9 to 2.3 eV too high. Nine of the alloy channels weren't compared, SiGe among them. The channel's gap, which the barrier for electrons subtracts, is unchecked, as are the density, the permittivity and the bonds.", "properties": {}}, "caveats": ["The potential feels no long-range field, and it sets where the ions near the interface end up, and so the interface's dipole. Melting eight pairs again in r²SCAN moved their mean barriers by up to 0.7 eV, and the standard errors leave that out.", "A stack has a gap if r²SCAN gives it over 0.3 eV at its one k-point. The others are averaged in, and the mean is unsound if they are the majority.", "By our own rule, a cell is partly crystallised if its cations' strongest Bragg peak is over half a perfect crystal's. Glassy ones have 0.15 to 0.4 of it, and some lie between.", "The hybrid's gaps of these glasses can miss those of real films by about 2 eV either way. Silica's is 9.9 eV against a measured 8.9 (Afanas'ev and Stesmans, 2000)."], "against_photoemission": "This very pair wasn't compared. In the check's Ta₂O₅ on Si, the barrier for holes is 0.53 eV above one group's measured value. This design may miss by another amount.", "percent_of_stacks_with_a_gap": 60.0, "channel_gap_ev": 1.117, "values": {"electron_barrier_ev": 0.303, "hole_barrier_ev": 3.295, "insulator_gap_ev": 4.715, "density_g_cm3": 7.281, "optical_permittivity": 4.135}, "standard_errors_of_sampling": {"electron_barrier_ev": 0.117, "hole_barrier_ev": 0.092, "insulator_gap_ev": 0.073, "density_g_cm3": 0.125, "optical_permittivity": 0.057}, "standard_deviation_between_stacks_ev": 0.284, "with_the_glass_edges_from": {"r2scan": {"electron_barrier_ev": -0.183, "hole_barrier_ev": 2.32}, "hse06": {"electron_barrier_ev": 0.142, "hole_barrier_ev": 3.035}, "dielectric_dependent_pbe0_at_rest": {"electron_barrier_ev": 0.446, "hole_barrier_ev": 3.414}}, "partly_crystallised_but_counted_with_the_rest": {"stacks": "0 of 10", "cells_of_the_glass": "0 of 6"}, "definitions": "The barrier for holes is the channel's valence edge less the insulator's, and that for electrons is the insulator's conduction edge less the channel's. By our own rule, the glass's valence edge passes over one filled level for every 20 anions, which in oxides usually puts it 0.2 to 0.7 eV under the highest, and with nitrogen can put it further. Its conduction edge passes over up to as many empty levels that are spread over fewer than ten atoms.", "run_times": ["r²SCAN and HSE06 on the channel's crystal in our DFT code (8 atoms): 26 s on 16 vCPUs (Intel Xeon).", "melt, quench and vibrations of the glass with PET-MAD, 6 runs (108 atoms): 1,815 to 2,124 s each on 4 vCPUs (AMD EPYC).", "r²SCAN relaxation of the glass in our DFT code, 6 runs (108 atoms): 241 to 476 s each on 16 vCPUs (AMD EPYC).", "levels of the glass in our DFT code, once with HSE06 and twice with dielectric-dependent PBE0, 6 runs (108 atoms): 308 to 527 s each on 16 vCPUs (AMD EPYC, Intel Xeon).", "melt and quench of the insulator on the channel with PET-MAD, 10 runs (218 atoms): 458 to 1,276 s each on 16 vCPUs (AMD EPYC, Intel Xeon).", "r²SCAN relaxation of the stack in our DFT code, 10 runs (218 atoms): 118 to 453 s each on 16 vCPUs (AMD EPYC, Intel Xeon)."]}